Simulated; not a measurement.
{"formula": "CeGd4N5", "space_group": "I4/m", "property": "relaxed structure and formation energy", "method": {"name": "r²SCAN", "program": "dft", "known_error": "On compounds other than oxides and halides in our tests, it missed measured formation enthalpies by 0.06 eV per atom and volumes by 1.6% on average. Its competing phases and elements may have used any of our builds. Put on one zero, their energies agreed within 0.13 meV per atom in nine of ten, but about one magnetic run in fifty ended in another state."}, "notes": ["A learned potential took the relaxation's first steps, and DFT finished it. No distortion of lower symmetry was looked for, except any that an order of spins or orbitals brings, so the crystal may be unstable against one.", "The hull is built from a list of measured and predicted phases of these elements, in the same method. Most of those were relaxed by a learned potential and then loosely by DFT, which in a few left the potential's cell as it was.", "The states at the Fermi level are averaged over about 0.1 eV.", "A label such as N1 counts that element's sites, in the structure's order.", "The formation energy is relative to fcc Ce, ferromagnetic hcp Gd and N₂ molecules.", "Our list of phases has no other structure of this formula, so none was compared.", "r²SCAN leaves the 4f electron of trivalent Ce at the Fermi level, which can make an insulator a metal. A partly filled 4f shell has several states in r²SCAN, and a calculation can end in one that is up to 0.1 eV per atom above the lowest.", "r²SCAN can give a metal moments that are too large, or that the real one lacks, and can choose the wrong order.", "The moment on Ce is the spin alone, without the orbital moment, which opposes the spin and is usually larger."], "values": {"formation_energy_eV_per_atom": -1.766, "energy_above_hull_meV_per_atom": 2, "cohesive_energy_eV_per_atom": 6.17, "band_gap_eV": 0.0, "states_at_fermi_level_per_eV_per_atom": 0.46, "unenhanced_sommerfeld_coefficient_mJ_per_K2_per_mol_of_atoms": 1.08, "density_g_per_cm3": 8.98, "volume_Å3_per_atom": 15.52, "magnetic_order": "ferromagnetic", "kind_of_order_is_decided_in_this_method": true, "net_moment_μB_per_formula_unit": 28.65, "dimensions_of_bonding": 3, "is_polar": false, "nearest_neighbours_Å": {"Ce–N": 2.47, "Gd–N": 2.47}, "neighbours": {"Ce": "6 N (4 at 2.47 and 2 at 2.49 Å) and 12 Gd (4 at 3.52 and 8 at 3.53 Å) [CeN₆ octahedron]", "Gd": "6 N at 2.47 to 2.52 Å, 9 Gd at 3.51 to 3.54 Å and 3 Ce (1 at 3.52 and 2 at 3.53 Å) [GdN₆ octahedron]", "N1": "2 Ce at 2.49 Å and 4 Gd at 2.51 Å", "N2": "1 Ce at 2.47 Å and 5 Gd at 2.47 to 2.52 Å"}, "lowest_mixture_of_other_formulas": [{"formula": "CeGd5N6", "space_group": "C2/m", "share_of_atoms": 0.96, "formation_energy_eV_per_atom": -1.77, "structure_is_by_analogy": true}, {"formula": "CeN", "space_group": "Fm-3m", "share_of_atoms": 0.04, "formation_energy_eV_per_atom": -1.7, "structure_is_from": "the Materials Project"}], "energy_above_that_mixture_meV_per_atom": 2}, "structure": {"cell": {"a": 7.888, "c": 4.987}, "sites": [["Ce", "2a", 0, 0, 0], ["Gd", "8h", 0.1986, 0.3998, 0], ["N", "2b", 0, 0, 0.5], ["N", "8h", 0.0975, 0.7028, 0]], "relaxed_in": "r²SCAN", "before_relaxation": {"source": "a guess, made by putting other elements into another crystal's structure, and relaxing or resizing it with learned potentials", "space_group": "I4/m", "cell": {"a": 7.9, "c": 4.996}, "sites": [["Ce", "2a", 0, 0, 0], ["Gd", "8h", 0.1984, 0.4001, 0], ["N", "2b", 0, 0, 0.5], ["N", "8h", 0.0985, 0.7004, 0]]}}, "notes_on_the_results": {"notes": ["Through its 6 N, Ce shares edges with 12 Gd, and corners with 2 Ce (Ce–N–Ce 180°) and 4 Gd. Through its 6 N, Gd shares edges with 3 Ce and 9 Gd, and corners with 1 Ce and 5 Gd (Gd–N–Gd 178 to 180°).", "The relaxed crystal is itself among the listed phases, one built by analogy with a form of CeY₄N₅."]}, "run_times": {"relaxation_and_ground_state": ["The learned potential PET-OMat, first guess at the structure, which DFT may not use (10 atoms): 9 s on 4 vCPUs (Intel Xeon).", "r²SCAN single point, 3 runs (10 atoms, spin-polarised): from 13 s (81 k-points) to 24 s (320 k-points, light settings) on 4 vCPUs (Intel Xeon), summing to 52 s.", "r²SCAN single point, 14 runs (spin-polarised): from 10 s (10 atoms, 360 k-points, light settings) to 4.7 min (20 atoms, 384 k-points) on 16 vCPUs (Intel Xeon), summing to 13 min.", "r²SCAN relaxation, 2 runs (spin-polarised): 29 s (10 atoms, 256 k-points, 6 steps) and 2.0 min (20 atoms, 144 k-points, 4 steps) on 16 vCPUs (Intel Xeon).", "r²SCAN single point with band energies (10 atoms, 768 k-points, bands at 194 k-points, spin-polarised): 37 s on 16 vCPUs (Intel Xeon).", "Together these used 4.4 vCPU-hours."]}}